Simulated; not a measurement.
{"material": "amorphous Mg₀.₈Y₀.₂O₁.₁ on 4H-SiC", "family": "amorphous insulators on GaN and silicon carbide", "design": {"channel": "4H-SiC", "host": "Mg", "guest": "Y", "share": 0.2, "nitrogen": 0}, "what": "one cell of amorphous Mg₀.₈Y₀.₂O₁.₁", "formula": "Mg48Y12O66", "method": "Quenched from the melt with the learned potential PET-MAD, which also gave the vibrations, and relaxed with its cell in r²SCAN (our DFT code). The gap with vibrations is from one snapshot, so its difference from the gap at rest is noisy. A gap is at Γ. It passes over one filled level for every 20 anions, and up to as many empty ones that are spread over fewer than ten atoms. The optical permittivity is from r²SCAN in VASP.", "check_against_measurements": {"summary": "Barriers for holes were compared with 18 photoemission values from three groups, mostly of simple oxides on GaN. A change of insulator within one group's values was 0.63 eV off, against 1.03 eV for predicting no change, but among the metal oxides alone it was hardly better than predicting no change. Barriers for electrons failed the same check (1.6 eV off, no better than no change), and oxynitrides, the interface's own dipole and the other properties are unchecked.", "properties": {"barrier for holes": {"bar": "missed, with an error in a change of 0.63 eV, where 0.5 was allowed and predicting no change gives 1.03", "least_change_taken_as_resolved": "0.65 eV"}}, "failed": {"barrier for electrons": "an error in a change of 1.63 eV, against a bar of 0.50 and 1.60 for predicting no change"}}, "known_limit": "Against 12 measured cases on GaN and SiC, ten of this method's conduction edges were within about 0.8 eV, as often high as low. MgO's was about 3 eV too low, and that of an oxide of Al and Ti 1.5 eV too high. So a change in the barrier for electrons between insulators was no better than predicting none.", "caveats": ["By our own rule, a cell is partly crystallised if its cations' strongest Bragg peak is over half a perfect crystal's. Glassy ones have 0.15 to 0.4 of it, and some lie between.", "The hybrid's gaps of these glasses can miss those of real films by about 2 eV either way. Silica's is 9.9 eV against a measured 8.9 (Afanas'ev and Stesmans, 2000), and MgO's barriers on GaN are 2.3 eV for holes and 0.1 for electrons, against a measured 1.2 and 2.8 (Supardan and colleagues, 2019)."], "quench_ps": 14.1, "partly_crystallised": false, "density_g_cm3": 3.463, "optical_permittivity_zz": 3.119, "gap_ev": {"r2scan": 3.592, "hse06": 4.532, "dielectric_dependent_pbe0": 5.91, "dielectric_dependent_pbe0_with_vibrations": 5.668}, "cations": {"Mg": {"anions_around": 4.458, "median_bond_angstrom": 2.009}, "Y": {"anions_around": 6.083, "median_bond_angstrom": 2.287}}, "largest_force_left_ev_angstrom": 0.008, "structure_from_learned_potential": {"lattice_angstrom": [[11.618, 0.0, 0.0], [0.0, 11.618, 0.0], [0.0, 0.0, 11.618]], "sites_fractional": [["Y", 0.4609, 0.274, 0.7526], ["O", 0.2668, 0.2342, 0.6537], ["Mg", 0.6637, 0.3213, 0.2549], ["O", 0.9043, 0.1016, 0.2551], ["Mg", 0.5882, 0.792, 0.6484], ["Mg", 0.3571, 0.3005, 0.0593], ["Y", 0.6079, 0.4042, 0.9793], ["Mg", 0.1553, 0.6772, 0.7384], ["Mg", 0.665, 0.9344, 0.1345], ["O", 0.0161, 0.7282, 0.6324], ["O", 0.2816, 0.8239, 0.4619], ["O", 0.7722, 0.7774, 0.7175], ["Mg", 0.9193, 0.2249, 0.5943], ["Mg", 0.4068, 0.2741, 0.4018], ["O", 0.1161, 0.32, 0.9252], ["Mg", 0.2251, 0.727, 0.9582], ["O", 0.4404, 0.7218, 0.1298], ["Y", 0.4777, 0.8381, 0.9831], ["O", 0.4558, 0.9368, 0.6158], ["Mg", 0.8166, 0.4353, 0.5127], ["O", 0.6721, 0.0874, 0.8387], ["O", 0.83, 0.3293, 0.2132], ["O", 0.1637, 0.036, 0.525], ["Mg", 0.1496, 0.2418, 0.7767], ["O", 0.6572, 0.7783, 0.0521], ["O", 0.8032, 0.9956, 0.0591], ["Mg", 0.9468, 0.3211, 0.8708], ["O", 0.8465, 0.7017, 0.4187], ["O", 0.0583, 0.9696, 0.0375], ["O", 0.7552, 0.5714, 0.1596], ["O", 0.3378, 0.9393, 0.2417], ["Mg", 0.1163, 0.9252, 0.8407], ["Mg", 0.8364, 0.0578, 0.8835], ["O", 0.473, 0.2773, 0.9444], ["O", 0.6383, 0.3422, 0.7887], ["O", 0.3771, 0.2863, 0.23], ["Mg", 0.2393, 0.6662, 0.431], ["Mg", 0.9537, 0.847, 0.979], ["O", 0.0938, 0.9464, 0.2942], ["O", 0.5649, 0.1689, 0.6197], ["O", 0.2129, 0.863, 0.6997], ["O", 0.275, 0.4452, 0.0323], ["Mg", 0.9732, 0.8115, 0.341], ["O", 0.5232, 0.0067, 0.0605], ["Mg", 0.1648, 0.2048, 0.5143], ["Y", 0.3439, 0.5566, 0.1684], ["O", 0.0788, 0.7601, 0.8853], ["Y", 0.8438, 0.9419, 0.6363], ["Mg", 0.2193, 0.3171, 0.2679], ["O", 0.5187, 0.4874, 0.1205], ["Mg", 0.693, 0.732, 0.8713], ["O", 0.0113, 0.3089, 0.707], ["Mg", 0.9311, 0.7571, 0.7806], ["O", 0.5604, 0.8369, 0.815], ["Mg", 0.6166, 0.3065, 0.5059], ["Mg", 0.3032, 0.4136, 0.5913], ["Y", 0.2968, 0.0416, 0.6689], ["Y", 0.5206, 0.5679, 0.471], ["O", 0.3801, 0.621, 0.3523], ["O", 0.7693, 0.2913, 0.5709], ["O", 0.0859, 0.6856, 0.3611], ["O", 0.5761, 0.2168, 0.3635], ["O", 0.4207, 0.0858, 0.8103], ["Mg", 0.2342, 0.4771, 0.8677], ["Mg", 0.1071, 0.8717, 0.5608], ["O", 0.5914, 0.9345, 0.3041], ["O", 0.2391, 0.3297, 0.4341], ["Mg", 0.9562, 0.2564, 0.2921], ["Mg", 0.1302, 0.4599, 0.4205], ["O", 0.6824, 0.9238, 0.5428], ["O", 0.681, 0.4542, 0.4068], ["O", 0.4476, 0.6683, 0.6283], ["Mg", 0.1174, 0.4132, 0.0836], ["Mg", 0.5534, 0.0017, 0.7533], ["O", 0.2915, 0.8867, 0.97], ["Mg", 0.0017, 0.0501, 0.3944], ["Mg", 0.8552, 0.4509, 0.1027], ["Mg", 0.0068, 0.4724, 0.6625], ["O", 0.1782, 0.084, 0.838], ["O", 0.9542, 0.9162, 0.4852], ["O", 0.6539, 0.2431, 0.0918], ["O", 0.4635, 0.3877, 0.5247], ["Y", 0.4473, 0.7972, 0.3009], ["O", 0.1745, 0.4823, 0.2541], ["O", 0.9773, 0.4711, 0.4841], ["Mg", 0.0784, 0.6221, 0.2035], ["Mg", 0.9666, 0.5735, 0.9255], ["O", 0.8587, 0.7074, 0.931], ["Mg", 0.3516, 0.8019, 0.615], ["Mg", 0.2519, 0.9765, 0.3894], ["O", 0.8544, 0.1122, 0.6984], ["O", 0.2995, 0.6408, 0.8439], ["Y", 0.5545, 0.0478, 0.4743], ["Mg", 0.9377, 0.9721, 0.1636], ["O", 0.6097, 0.6913, 0.3092], ["O", 0.203, 0.6985, 0.1218], ["O", 0.3759, 0.0992, 0.4067], ["O", 0.8371, 0.5278, 0.6579], ["O", 0.3572, 0.4323, 0.7552], ["O", 0.6077, 0.5759, 0.8562], ["O", 0.2894, 0.1374, 0.0741], ["O", 0.0009, 0.5316, 0.0838], ["Mg", 0.8134, 0.1746, 0.1148], ["Mg", 0.4444, 0.5842, 0.776], ["Mg", 0.3195, 0.0524, 0.9357], ["O", 0.0081, 0.2102, 0.4498], ["Mg", 0.9942, 0.6383, 0.4892], ["O", 0.9123, 0.1883, 0.9691], ["Y", 0.4339, 0.0992, 0.2131], ["O", 0.9379, 0.9261, 0.8204], ["O", 0.8368, 0.4432, 0.9239], ["O", 0.0871, 0.272, 0.1788], ["O", 0.6453, 0.6889, 0.5301], ["O", 0.0779, 0.5348, 0.8026], ["Mg", 0.6926, 0.8072, 0.4125], ["Mg", 0.7936, 0.6728, 0.5916], ["O", 0.1974, 0.5499, 0.5512], ["Y", 0.0943, 0.1574, 0.027], ["Mg", 0.7356, 0.4806, 0.7823], ["Mg", 0.5831, 0.1411, 0.9705], ["Mg", 0.8126, 0.7104, 0.0932], ["Mg", 0.5951, 0.6385, 0.1434], ["Mg", 0.7466, 0.5901, 0.3265], ["Mg", 0.71, 0.2035, 0.7113], ["Y", 0.1905, 0.8847, 0.145], ["O", 0.9366, 0.7988, 0.1677]]}, "structure_after_r2scan": {"lattice_angstrom": [[11.814, 0.083, 0.046], [0.083, 11.819, -0.014], [0.046, -0.014, 11.297]], "sites_fractional": [["Y", 0.4598, 0.2697, 0.7562], ["O", 0.2656, 0.2361, 0.6591], ["Mg", 0.669, 0.3222, 0.2636], ["O", 0.9435, 0.112, 0.2318], ["Mg", 0.5815, 0.7958, 0.6446], ["Mg", 0.3495, 0.2974, 0.055], ["Y", 0.6042, 0.402, 0.9818], ["Mg", 0.1536, 0.6657, 0.7254], ["Mg", 0.6612, 0.9346, 0.142], ["O", 0.0221, 0.7304, 0.6262], ["O", 0.2814, 0.8217, 0.4584], ["O", 0.7786, 0.7747, 0.7165], ["Mg", 0.917, 0.2185, 0.5977], ["Mg", 0.411, 0.2728, 0.4042], ["O", 0.1063, 0.3097, 0.9351], ["Mg", 0.2298, 0.7356, 0.9451], ["O", 0.4394, 0.727, 0.1242], ["Y", 0.4808, 0.8491, 0.9831], ["O", 0.4538, 0.9354, 0.6105], ["Mg", 0.82, 0.4298, 0.5078], ["O", 0.6699, 0.0871, 0.8421], ["O", 0.8343, 0.33, 0.2235], ["O", 0.1625, 0.0409, 0.5191], ["Mg", 0.1457, 0.2382, 0.7828], ["O", 0.6587, 0.7823, 0.052], ["O", 0.786, 0.0146, 0.0735], ["Mg", 0.9439, 0.3123, 0.8747], ["O", 0.8423, 0.7, 0.4173], ["O", 0.0575, 0.9628, 0.0357], ["O", 0.7515, 0.5707, 0.1558], ["O", 0.3404, 0.9387, 0.2395], ["Mg", 0.1077, 0.9292, 0.8358], ["Mg", 0.8337, 0.0546, 0.8872], ["O", 0.4759, 0.2706, 0.9521], ["O", 0.6354, 0.3424, 0.7879], ["O", 0.3787, 0.2866, 0.2289], ["Mg", 0.2375, 0.6662, 0.4291], ["Mg", 0.9675, 0.8288, 0.9822], ["O", 0.1025, 0.9377, 0.2989], ["O", 0.5665, 0.1661, 0.6223], ["O", 0.2118, 0.8721, 0.6953], ["O", 0.2724, 0.4428, 0.0288], ["Mg", 0.9735, 0.8143, 0.3387], ["O", 0.5254, 0.0121, 0.0679], ["Mg", 0.1624, 0.2095, 0.5177], ["Y", 0.3436, 0.5633, 0.1602], ["O", 0.0838, 0.7611, 0.8757], ["Y", 0.8406, 0.939, 0.6362], ["Mg", 0.2277, 0.33, 0.2705], ["O", 0.5139, 0.4965, 0.115], ["Mg", 0.6957, 0.7328, 0.8685], ["O", 0.009, 0.3039, 0.7083], ["Mg", 0.9354, 0.7559, 0.7769], ["O", 0.5647, 0.8416, 0.8135], ["Mg", 0.6172, 0.3055, 0.512], ["Mg", 0.3058, 0.4125, 0.5935], ["Y", 0.2949, 0.0428, 0.6657], ["Y", 0.5182, 0.568, 0.4695], ["O", 0.3795, 0.6228, 0.3493], ["O", 0.7709, 0.2906, 0.5723], ["O", 0.0835, 0.6882, 0.3602], ["O", 0.5791, 0.2162, 0.3665], ["O", 0.4166, 0.0843, 0.8095], ["Mg", 0.2388, 0.4839, 0.8628], ["Mg", 0.108, 0.873, 0.5542], ["O", 0.5929, 0.9245, 0.31], ["O", 0.2401, 0.3327, 0.4406], ["Mg", 0.9659, 0.2629, 0.2958], ["Mg", 0.1346, 0.4641, 0.4266], ["O", 0.679, 0.9219, 0.5466], ["O", 0.6813, 0.453, 0.4066], ["O", 0.4453, 0.6714, 0.6246], ["Mg", 0.1167, 0.4116, 0.0787], ["Mg", 0.553, 0.0061, 0.7513], ["O", 0.2965, 0.8888, 0.9672], ["Mg", 0.0171, 0.0513, 0.3923], ["Mg", 0.8544, 0.4502, 0.1076], ["Mg", 0.0012, 0.4644, 0.6646], ["O", 0.1737, 0.0814, 0.834], ["O", 0.953, 0.9216, 0.4813], ["O", 0.6623, 0.2553, 0.0944], ["O", 0.465, 0.3881, 0.5245], ["Y", 0.4451, 0.7958, 0.3037], ["O", 0.185, 0.4917, 0.2595], ["O", 0.9802, 0.4712, 0.482], ["Mg", 0.0846, 0.6181, 0.2026], ["Mg", 0.9619, 0.5629, 0.9241], ["O", 0.8644, 0.701, 0.9313], ["Mg", 0.3488, 0.8037, 0.6169], ["Mg", 0.256, 0.9755, 0.3892], ["O", 0.8507, 0.1077, 0.7005], ["O", 0.2978, 0.6397, 0.8332], ["Y", 0.5549, 0.0466, 0.472], ["Mg", 0.927, 0.9734, 0.1529], ["O", 0.6043, 0.6876, 0.3088], ["O", 0.2004, 0.6998, 0.1134], ["O", 0.3775, 0.1001, 0.4089], ["O", 0.8364, 0.5243, 0.6564], ["O", 0.3647, 0.4315, 0.7582], ["O", 0.6105, 0.5786, 0.8527], ["O", 0.2812, 0.1369, 0.0757], ["O", 0.9995, 0.5281, 0.0885], ["Mg", 0.8161, 0.1809, 0.1183], ["Mg", 0.4468, 0.5838, 0.7733], ["Mg", 0.3094, 0.0523, 0.9327], ["O", 0.0083, 0.2085, 0.4532], ["Mg", 0.9879, 0.6381, 0.4863], ["O", 0.9112, 0.1821, 0.9706], ["Y", 0.4227, 0.1007, 0.2097], ["O", 0.9323, 0.9212, 0.8246], ["O", 0.8389, 0.4378, 0.9237], ["O", 0.0962, 0.2846, 0.1885], ["O", 0.6417, 0.6865, 0.5312], ["O", 0.0787, 0.5296, 0.8014], ["Mg", 0.6877, 0.8044, 0.4123], ["Mg", 0.7863, 0.6671, 0.5923], ["O", 0.2018, 0.5532, 0.5573], ["Y", 0.0838, 0.1543, 0.0485], ["Mg", 0.7341, 0.4769, 0.7824], ["Mg", 0.5931, 0.1424, 0.9825], ["Mg", 0.8081, 0.7103, 0.0942], ["Mg", 0.5923, 0.6412, 0.1374], ["Mg", 0.7405, 0.5904, 0.3266], ["Mg", 0.7091, 0.2011, 0.7148], ["Y", 0.194, 0.8828, 0.1435], ["O", 0.9231, 0.8067, 0.1658]]}, "run_times": ["r²SCAN and HSE06 on the channel's crystal in our DFT code (8 atoms): 8 s on 16 vCPUs (Intel Xeon).", "melt, quench and vibrations of the glass with PET-MAD, 6 runs (126 atoms): 1,035 to 3,420 s each on 4 vCPUs (AMD EPYC, Intel Xeon).", "r²SCAN relaxation of the glass in our DFT code, 6 runs (126 atoms): 81 to 481 s each on 16 vCPUs (AMD EPYC, Intel Xeon).", "levels of the glass in our DFT code, once with HSE06 and twice with dielectric-dependent PBE0, 6 runs (126 atoms): 301 to 694 s each on 16 vCPUs (AMD EPYC, Intel Xeon).", "melt and quench of the insulator on the channel with PET-MAD, 10 runs (285 atoms): 640 to 1,549 s each on 16 vCPUs (AMD EPYC, Intel Xeon).", "r²SCAN relaxation of the stack in our DFT code, 10 runs (381 atoms): 188 to 906 s each on 16 vCPUs (Intel Xeon)."]}